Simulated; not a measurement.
{"material": "amorphous Ge₂₇Se₅₆Te₁₇", "family": "infrared chalcogenide glasses", "design": {"base": "Se", "second": "Ge", "second_percent": 27, "third": "Te", "third_percent": 17, "fourth": null, "fourth_percent": 0}, "nominal_atomic_percent": {"Ge": 27.0, "Se": 56.0, "Te": 17.0}, "method": "One cell of this glass, which learned potentials quenched from the melt and DFT then relaxed. One cell's values scatter about the glass's. The melts were cooled under a load, which was chosen to bring six trial glasses near their measured densities. So fast a quench leaves more disorder than a real glass has, and the composition may really crystallise or unmix. VASP then calculated the cells in r²SCAN+rVV10 at one k-point, without spin. A cell counts as relaxed if no force is over 0.15 eV/Å. A learned potential proposes how the ions follow a strain or a field, and directions in which it slides are pinned. That can leave one cell's modulus a fifth too high. The moduli are Voigt's averages, an upper bound. Neighbours are counted within 0.4 Å of the sum of their covalent radii but not across four-membered rings, and their means are over the atoms. The mean bond length averages each kind of bond's median. The formation energy is from the elements' crystals and molecules, whose runs had their own cutoff and k-meshes, with no correction. The electrons' responses are plain r²SCAN's. The spectrum is of independent electrons on a finer mesh, with the empty bands raised by HSE06's shift. Tauc's line is fitted where α is 100,000 to 400,000 per cm. The index is at 1550 nm, from that spectrum alone. The index leaves out the defects' absorption, below the Tauc gap or under 0.25 eV in r²SCAN. A nearly gapless cell's index can be a fifth from the others'.", "check_against_measurements": {"summary": "Against measurements on chalcogenide films and glasses, this method's mean error, and its root-mean-square error in a change, were: density 3% low and 4% (32 cases, and 1 with no value); Young's modulus 14% low and 20% (32 cases); index 7% high and 11% (18 cases); dielectric constant κ 4% high and 24% (8 cases, and 2 with no value); Tauc gap 22% low and 29% (27 cases). Over amorphous materials of all sorts, they were 1% high and 2% for 50 bond lengths, and 1% high and 13% for 53 coordination numbers. Between like materials the Tauc gap did no better than predicting no change. There were too few cases to judge dielectric constant κ. No formation energy or thermal conductivity was compared.", "properties": {"density": {"bar": "met", "least_change_taken_as_resolved": "10%"}, "Young's modulus": {"bar": "missed, with an error in a change of 20%, against a bar of 13% and 44% for predicting no change", "least_change_taken_as_resolved": "22%"}, "refractive index": {"bar": "missed, with an error in a change of 11%, against a bar of 3.5% and 22% for predicting no change", "least_change_taken_as_resolved": "13%"}, "mean bond length": {"bar": "missed, with an error in a change of 2.7% among films, against a bar of 2% and 22% for predicting no change", "least_change_taken_as_resolved": "4%"}, "mean coordination number": {"bar": "missed, with an error in a change of 13% (15% among films), against a bar of 10% and 69% for predicting no change", "least_change_taken_as_resolved": "17%"}}, "failed": {"Tauc gap, between like materials": "an error in a change of 29%, against a bar of 9% and 24% for predicting no change"}}, "atoms_in_the_cell": {"Ge": 27, "Se": 56, "Te": 17}, "density_g_per_cm3": 4.352, "youngs_modulus_gpa": 13.788, "mean_coordination": 2.58, "mean_bond_length_angstrom": 2.443, "formation_energy_ev_per_atom": -0.125, "static_dielectric_constant": 10.048, "refractive_index": 2.692, "tauc_gap_ev": 1.21, "bulk_modulus_gpa": 11.202, "shear_modulus_gpa": 5.324, "electronic_dielectric_constant": 7.004, "hse06_gap_between_levels_at_gamma_ev": 1.106, "failures": [], "structure_from_the_learned_potential": {"cubic_cell_side_angstrom": 14.805, "positions_angstrom": {"Ge": [[14.289, 13.853, 5.999], [3.992, 0.256, 0.363], [5.707, 5.671, 13.267], [7.92, 3.499, 11.526], [11.095, 7.148, 3.121], [11.594, 14.587, 13.486], [3.688, 8.825, 7.758], [11.754, 13.321, 4.224], [13.869, 2.446, 14.62], [0.91, 8.827, 14.016], [3.294, 0.807, 9.348], [10.341, 2.933, 6.783], [4.538, 8.662, 14.613], [13.1, 8.582, 11.212], [7.343, 14.249, 2.128], [4.345, 3.948, 10.592], [8.355, 14.67, 5.533], [11.758, 3.008, 11.581], [3.683, 3.534, 6.959], [6.669, 9.612, 8.039], [0.651, 14.047, 9.756], [13.921, 11.875, 12.776], [9.569, 8.146, 6.511], [9.778, 9.19, 9.715], [5.081, 11.91, 0.946], [4.263, 6.182, 4.898], [8.664, 1.409, 8.773]], "Se": [[4.933, 6.387, 0.634], [11.602, 12.235, 13.146], [11.124, 12.663, 1.981], [11.715, 9.168, 6.356], [4.822, 10.901, 7.323], [14.172, 10.654, 10.815], [3.288, 13.95, 13.185], [0.323, 11.05, 14.68], [0.128, 13.925, 12.099], [13.749, 13.3, 8.286], [10.972, 1.178, 8.235], [1.381, 7.48, 1.132], [3.621, 13.456, 2.076], [11.978, 10.488, 1.978], [3.547, 5.182, 12.42], [5.566, 7.54, 8.374], [13.195, 0.233, 0.389], [6.672, 7.541, 12.104], [9.343, 0.189, 14.016], [10.782, 8.679, 11.813], [5.562, 4.496, 5.925], [13.987, 7.458, 13.111], [6.36, 14.383, 4.294], [7.96, 9.795, 6.074], [14.33, 3.652, 1.841], [2.088, 9.402, 9.406], [10.026, 9.167, 2.495], [11.862, 0.68, 11.275], [7.079, 3.786, 13.734], [5.69, 7.774, 3.933], [2.904, 4.924, 3.282], [13.573, 11.893, 4.852], [6.739, 9.158, 13.849], [9.982, 4.514, 11.043], [13.626, 7.381, 9.188], [2.975, 8.754, 12.809], [2.868, 4.699, 8.871], [1.056, 1.577, 9.491], [11.952, 4.695, 6.703], [12.852, 0.581, 4.829], [9.333, 7.12, 8.618], [8.303, 3.56, 7.825], [7.964, 1.189, 11.014], [2.895, 13.274, 9.369], [4.357, 1.681, 11.274], [3.943, 9.956, 1.659], [7.697, 10.339, 10.071], [9.918, 12.883, 5.651], [1.816, 14.372, 5.98], [6.506, 4.82, 10.104], [6.265, 0.875, 0.556], [10.859, 5.573, 1.379], [12.044, 3.7, 13.796], [4.537, 1.401, 7.399], [7.464, 14.46, 7.738], [7.361, 11.916, 1.657]], "Te": [[9.216, 2.135, 4.558], [9.629, 0.73, 1.768], [2.322, 7.498, 5.971], [13.858, 3.455, 7.892], [1.625, 3.662, 5.083], [11.93, 3.632, 2.647], [0.08, 8.855, 2.845], [2.15, 1.054, 3.974], [13.683, 4.37, 10.498], [7.273, 6.377, 2.588], [13.477, 6.995, 4.24], [0.002, 9.243, 7.913], [2.856, 2.587, 0.576], [9.353, 6.107, 4.841], [1.223, 2.548, 13.177], [11.184, 10.791, 8.261], [5.183, 12.276, 13.177]]}}, "structure_relaxed_by_dft": {"cubic_cell_side_angstrom": 14.832, "positions_angstrom": {"Ge": [[14.371, 13.928, 5.864], [3.93, 0.195, 0.254], [5.446, 5.682, 13.204], [7.743, 3.429, 11.513], [11.067, 7.288, 3.345], [11.571, 14.563, 13.47], [3.928, 8.8, 7.693], [11.804, 13.488, 4.094], [13.749, 2.404, 14.663], [0.835, 8.915, 14.198], [3.264, 0.793, 9.287], [10.328, 2.941, 6.835], [4.42, 8.605, 14.689], [13.209, 8.575, 11.317], [7.327, 14.309, 2.083], [4.23, 3.979, 10.477], [8.468, 14.627, 5.522], [11.596, 2.983, 11.719], [3.729, 3.541, 6.876], [6.946, 9.574, 8.098], [0.663, 13.939, 9.668], [13.948, 11.895, 12.755], [10.147, 8.147, 6.635], [9.854, 9.278, 10.004], [5.088, 11.865, 0.953], [4.459, 6.203, 4.689], [8.621, 1.348, 8.766]], "Se": [[4.531, 6.298, 0.476], [11.6, 12.228, 13.017], [11.0, 12.781, 1.905], [12.027, 9.768, 6.885], [5.076, 10.882, 7.421], [14.481, 10.551, 10.92], [3.337, 13.854, 13.112], [0.127, 11.138, 14.808], [0.092, 13.957, 12.004], [13.975, 13.015, 8.087], [10.962, 1.162, 8.259], [1.291, 7.601, 1.32], [3.59, 13.421, 1.988], [11.851, 10.612, 1.966], [3.333, 5.26, 12.207], [5.816, 7.479, 8.239], [13.243, 0.122, 0.302], [6.49, 7.534, 12.082], [9.335, 0.281, 14.002], [10.943, 8.748, 12.072], [5.603, 4.468, 5.845], [14.025, 7.478, 13.263], [6.441, 14.413, 4.29], [8.384, 9.802, 6.285], [14.306, 3.537, 1.865], [2.289, 9.241, 9.326], [10.054, 9.411, 3.053], [11.804, 0.681, 11.28], [6.8, 3.749, 13.678], [6.07, 7.363, 3.451], [2.928, 4.952, 3.202], [13.688, 12.077, 4.522], [6.654, 8.985, 13.948], [9.835, 4.457, 11.09], [13.744, 7.329, 9.312], [2.854, 8.99, 12.926], [2.781, 4.682, 8.713], [0.986, 1.447, 9.304], [11.864, 4.757, 6.821], [12.892, 0.709, 4.898], [9.668, 7.257, 8.831], [8.222, 3.473, 7.806], [7.875, 1.106, 10.997], [2.964, 13.273, 9.347], [4.208, 1.73, 11.245], [4.079, 9.889, 1.803], [7.676, 10.257, 10.293], [10.08, 12.887, 5.617], [1.861, 14.489, 5.852], [6.427, 4.783, 10.043], [6.181, 0.896, 0.539], [11.285, 6.042, 1.331], [11.758, 3.519, 14.005], [4.564, 1.404, 7.36], [7.493, 14.39, 7.7], [7.389, 11.97, 1.613]], "Te": [[9.254, 2.116, 4.589], [9.581, 0.853, 1.711], [2.615, 7.674, 5.727], [13.736, 3.562, 8.078], [1.671, 3.705, 5.012], [11.942, 3.97, 2.666], [14.757, 9.009, 2.977], [2.092, 1.13, 3.836], [13.56, 4.375, 10.714], [7.496, 5.445, 2.588], [13.393, 7.286, 4.577], [0.034, 9.176, 7.98], [2.704, 2.505, 0.46], [9.265, 6.089, 4.813], [0.993, 2.723, 13.142], [11.111, 11.168, 8.79], [5.276, 12.227, 13.213]]}}, "run_times": ["melt and quench on a learned NEP in LAMMPS, and an anneal on PET-MAD-S 1.6, 6 runs (100 atoms): 883 to 1,049 s each on 4 vCPUs (AMD EPYC).", "r²SCAN+rVV10 relaxation in VASP, 6 runs (100 atoms): 536 to 1,686 s each on 16 vCPUs (AMD EPYC, Intel Xeon).", "r²SCAN response to a field in VASP, 4 runs (100 atoms): 1,197 to 3,983 s each on 16 vCPUs (AMD EPYC, Intel Xeon).", "r²SCAN+rVV10 force constants in VASP, 4 runs (100 atoms): 539 to 850 s each on 16 vCPUs (AMD EPYC, Intel Xeon).", "r²SCAN+rVV10 elastic constants in VASP, 6 runs (100 atoms): 771 to 2,058 s each on 16 vCPUs (AMD EPYC, Intel Xeon).", "HSE06 levels in VASP, 4 runs (100 atoms): 149 to 234 s each on 16 vCPUs (AMD EPYC, Intel Xeon).", "r²SCAN optical spectrum in VASP, 4 runs (100 atoms): 594 to 988 s each on 16 vCPUs (AMD EPYC, Intel Xeon)."]}